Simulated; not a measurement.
{"formula": "CdNi4O8", "space_group": "R-3m", "property": "altermagnetism and spin splitting", "method": {"name": "r²SCAN+U (U = 2.4 eV on Ni)", "program": "dft", "known_error": "Its classing of a given order agreed with a second analysis for all 137 antiferromagnets in our tests, so it is as sure as the calculated order and structure."}, "notes": ["These values belong to the calculated collinear order, which may well not be the real one, and another order would have others.", "The remaining notes are on the crystal's structure and ground state.", "In our tests on oxides of divalent Mn or Ni, the gap in r²SCAN with a U was mostly too narrow, by up to 1.8 eV.", "r²SCAN+U can choose the wrong magnetic order, or give one to a crystal that really has none."], "values": {"is_altermagnet": false, "largest_spin_moment_within_a_sphere_μB": 1.67}, "structure": {"cell": {"a": 5.66, "c": 16.42}, "sites": [["Cd", "3a", 0, 0, 0], ["Ni", "3b", 0, 0, 0.5], ["Ni", "9d", 0.5, 0, 0.5], ["O", "6c", 0, 0, 0.2244], ["O", "18h", 0.1552, 0.8448, 0.1061]], "relaxed_in": "r²SCAN+U (U = 2.4 eV on Ni)", "starting_structure": "a calculated one, made by putting other elements into a structure from the Materials Project or the Crystallography Open Database and relaxing it with the learned potential PET-OMat"}, "ground_state": {"method": "r²SCAN+U", "program": "dft", "energy_above_hull_meV_per_atom": 53, "magnetic_order": "antiferromagnetic"}, "notes_on_the_results": {"notes": ["In the calculated order, spins are opposed in 2/3 of the Ni1–Ni1 pairs at 5.66 Å and in 2/3 at 6.37 Å. An element's sites are numbered as they come in the structure. The real crystal's pattern can be another.", "It isn't an altermagnet, since a translation takes one spin's atoms to the other's, which makes the two spins' bands the same at every k-point. None of the orders that were searched is one."]}}